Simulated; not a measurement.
{"formula": "CaPd2F8", "space_group": "C2/m", "property": "magnetic ground state among collinear orders", "method": {"name": "r²SCAN", "program": "dft", "known_error": "On insulators without a U in our tests, it told rightly whether a magnet has a net moment or is an antiferromagnet in 124 of 135, missed measured ordered moments by 0.4 μB on average, and gave an order to 9 of 22 that really have none. Its competing phases and elements may have used one too. Put on one zero, their energies agreed within 0.13 meV per atom in nine of ten, but about one magnetic run in fifty ended in another state."}, "notes": ["The moments are spins alone, and a site's is that within a sphere whose radius is about 0.4 of its atom's shortest bond."], "caution": "Some of these results are doubtful; see the notes after them.", "structure": {"cell": {"a": 9.705, "b": 7.202, "c": 4.492, "beta": 93.79}, "sites": [["Ca", "2a", 0, 0, 0], ["Pd", "4i", 0.3821, 0, 0.7421], ["F", "4i", 0.1842, 0, 0.7299], ["F", "4i", 0.4102, 0, 0.2445], ["F", "8j", 0.1148, 0.2323, 0.2528]], "relaxed_in": "r²SCAN", "starting_structure": "a calculated one from the Alexandria database"}, "values": {"magnetic_order": "antiferromagnetic", "kind_of_order_is_decided_in_this_method": true, "net_moment_μB_per_formula_unit": 0.0, "site_moments_μB": {"Pd": [0.53, -0.53]}, "list_of_orders": [{"order": "spins opposed in none of the Pd–Pd pairs at 3.10 Å, all at 3.18 Å, all at 4.44 Å and all at 4.90 Å", "energy_meV_per_magnetic_atom": -119}, {"order": "spins opposed in none of the Pd–Pd pairs at 3.10 Å, all at 3.18 Å, all at 4.44 Å and half at 4.90 Å", "energy_meV_per_magnetic_atom": -119}, {"order": "the ground state's order (spins opposed in none of the Pd–Pd pairs at 3.10 Å, all at 3.18 Å, all at 4.44 Å and none at 4.90 Å)", "energy_meV_per_magnetic_atom": -118}, {"order": "spins opposed in all of the Pd–Pd pairs at 3.10 Å, none at 3.18 Å, all at 4.44 Å and none at 4.90 Å", "energy_meV_per_magnetic_atom": -118}, {"order": "no moments", "energy_meV_per_magnetic_atom": 0}]}, "ground_state": {"method": "r²SCAN", "program": "dft", "energy_above_hull_meV_per_atom": 69}, "notes_on_the_results": {"notes": ["By their coarse meshes of k-points, the list's energies can be several meV off.", "Spins are parallel out to 3.15 Å, and opposed in all of the Pd–Pd pairs at 3.26 Å and in all at 4.49 Å. The pairs that F bridges at over 140° are Pd–F–Pd at 4.49 Å (166°), all opposed.", "This is the lowest state found from 15 collinear starts. The list's distances and energies, per Pd, are from rougher runs with fewer k-points, on the structure to which parallel spins first relaxed. With the two compared states relaxed and with the full k-points, this state lies 110 meV per Pd below parallel spins. The list leaves out further states, from −118 up. In the list, the state at 0 is a metal.", "Parallel spins gain 15.0 meV per Pd over the state without moments, to which they first led, when they are relaxed from the opposed order's symmetrised structure, with the net moment held at 2 μB in the primitive cell. That shifts atoms by up to 0.13 Å, and the gain includes any tilts or other moves that come with it. The comparison of the orders is with that state.", "Without a U, the gap in r²SCAN of a compound with moments on an open d shell can be several times too narrow."]}}